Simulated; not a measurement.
{"title": "A matched pair for the selective deposition of HfO₂: Hf(MeCp)₂Me₂, with no inhibitor, on W(110) and on Si₃N₄", "precursor": "Hf(MeCp)₂Me₂ [dimethylbis(methylcyclopentadienyl)hafnium]", "series": ["Selective deposition: each precursor, with no inhibitor, on two surfaces. The first is bare W(110), and the second is amorphous Si₃N₄ with 4.3 NH₂ and 4.3 NH per nm²"], "method": "Plane-wave PAW DFT, on periodic slabs. Learned potentials quenched any glass and proposed the poses and paths, and r²SCAN+rVV10 refined the lowest, so it gives the structures, bond lengths and charges. The other functionals' energies are single points on those structures, with hybrids only where the slab has a gap. A lower pose or path may exist, and only a few sorts of first reaction were searched.", "known_errors": "Such calculations failed our test of whether they predict a measured selectivity. A kinetic rule, which we fixed beforehand, turned their energies into a call of growth on one surface, on the other, or with no selectivity. It was right for 22 of 50 published cases (44%), where always saying “no selectivity” is right for 25. Of the 25 selective cases it got 6 and had 3 backwards, and it called 9 of the other 25 selective. Where all the functionals agreed it was right for 19 of 38. On 24 further cases it got 11, as does that same guess. This tests the slabs, the energies and that rule together, and says nothing of any one energy's accuracy. The simpler comparisons of rates that are given here weren't tested themselves, and neither they nor the methods' agreement should be read as a forecast of whether or where a film grows. Each surface is one small, ideal patch, which is taken to stay as it is. A rate is that of the most reactive site that was found, however scarce, so a face with few such sites can seem as reactive as one with many. Steps, grain boundaries, dirt, later reactions, the precursor's decomposition in the gas and the growth of nuclei are left out, so a ratio of first steps' rates isn't a film's selectivity. This method's transition states missed our check against measurements: r²SCAN+rVV10 put 18 of 19, mostly of small molecules on silicon and metals, lower against the gas than experiments do, and was off by 0.38 eV on average (76% of their mean size, or 3.7 decades in a rate at 250 °C), and rev-vdW-DF2 by 0.30 eV (59%). A second check judged r²SCAN+rVV10's mean errors by pass marks that we fixed beforehand. Its measurements are mostly of small molecules, and its desorptions mostly of weakly bound ones, near 200 K. The 55 free-energy barriers to desorption from metals were 22% off, mostly too high, which passes, but is no better than guessing one value for all (rev-vdW-DF2 was 30% off, mostly too low, and misses). Without Au and Ag r²SCAN+rVV10's error is 32%, which would miss. The 31 on bare oxides and graphite were 18% off, which passes (rev-vdW-DF2 was 29% off, and misses). The 20 prefactors of desorption were 1.5 decades off, mostly too high, which only just passes, but is no better than guessing one value for all. The 16 free-energy barriers to a first reaction on metals were 26% off, mostly too low, which misses (rev-vdW-DF2 was 26% off, mostly too low, and misses). The 14 free-energy barriers to a layer's decomposition on metals were 51% off, mostly too high, which misses, and is no better than guessing one value for all (rev-vdW-DF2 was 50% off, and misses). The worst was four times too high, in a perfect layer that left its fragments no free site, and 3 more layers gave no value. The 10 chances that a precursor reacts at a collision were 4.2 decades off, too high in 8, which misses, and is no better than guessing one value for all (rev-vdW-DF2 was 4.0 decades off, too high in 8, and misses). About half of those references are our estimates from the dose that saturates a face, whereas the calculation is for its best site. The 12 chances that H₂ or CH₄ reacts at a collision with a metal were 1.6 decades off, too high in 12, which passes (rev-vdW-DF2 was 1.0 decades off, too high in 10, and passes). The 43 full layers' densities were 27% off, which misses. On metals the outcome was right for 42 of 43 molecules that react on heating, and 18 of 27 that leave whole, which misses. Another 5 of its slowest cases hadn't ended. No rate was checked for a precursor of Mo, Ru or Hf, on a native oxide, or for any precursor on a layer. The Si₃N₄ slab isn't in its lowest form. The values here count from the slab as it was prepared, unless they say otherwise.", "definitions": "Energies are electronic ones, in eV, with no zero-point term. A binding energy, a top and a reaction energy count from the surface and the molecule apart, and are negative where they lie lower. A reaction's top is its highest saddle, or what stands in for one, and its products may lie higher still. Its barrier is that top above the whole molecule's bound state, as it's given. No barrier was searched between that state and the gas or a path's start, so the desorption barrier is taken as the binding's size. A reaction's values are those of the site where its path was followed, and its product may lie lower at another. A table of the fastest reaction's rates takes each method's own fastest at each temperature. A star marks what is bound to the surface, and ·H a molecule or ligand that has taken up a hydrogen.", "rates": {"about": "Rates are by transition-state theory, from each named method's energies on r²SCAN+rVV10's structures, with a value for each temperature. The spread is the range of the methods' logarithms. rev-vdW-DF2 and optB88-vdW are close kin, so their agreement shows little. Gases are ideal, with their translation, rigid rotation, symmetry number and spin. Calculated vibrations are r²SCAN+rVV10's harmonic ones, of the whole molecule and of the surface's light atoms that it engages. A small imaginary one counts as real, and any under 50 cm⁻¹ is raised to that. Estimated vibrations come from a rule of ours, which turns a gas's rigid motions into soft vibrations and is fitted to calculated ones, so their prefactors are only typical ones. On 919 calculated states, most of them outside that fit, it misses the free energy's thermal part by 12% on average (about 13-fold in a rate at 280 °C), and by far more with bulky ligands, so it's shifted to match a like calculated state where there is one. Every site is taken to cover 0.2 nm², to match the calculated one, to ignore its neighbours and to trap each molecule that strikes it while it's empty. Desorption follows from that by detailed balance. “At once” marks a constant over kT/h, about 10¹³ s⁻¹, where this theory fails and no spread is given. A reaction's rate is how fast an unreacted site is converted for good, if that were its only reaction. A product can fall back until its by-product leaves, or until a further step uses it up, which is assumed to take a second. Only the time that a site spends unreacted is counted, so a rate can exceed that step's. An H atom that splits off an arriving molecule on a metal is assumed not to return. The rate includes the wait for a molecule, so it can't exceed the collisions, and methods that all reach that limit may still differ on the barrier. Tunnelling, other conformers and a weakly bound molecule's free gliding are left out, so the spread isn't the whole error. These are single steps on an ideal face, and not rates of growth.", "celsius": [150, 250, 350], "pressures_Pa": {"precursor": 10}}, "surfaces": {"W(110)": {"is": "bare W(110)", "work_function_eV": {"r²SCAN+rVV10": 4.99}}, "Si₃N₄": {"is": "amorphous Si₃N₄ with 4.3 NH₂ and 4.3 NH per nm²", "note": "This is one patch of 1.2 nm² of one glass, whose sites differ from each other and from other patches'. Its top has tetrahedra that share an edge, which may be unusually reactive.", "slab's_band_edges_from_the_vacuum_eV": {"r²SCAN+rVV10": {"highest_filled": -4.53, "lowest_empty": -0.76}, "HSE06-D3(BJ)": {"highest_filled": -5.15, "lowest_empty": -0.75}}}}, "precursor_on_the_clean_surfaces": {"Si₃N₄": {"cell": "2.33 nm², 210 atoms before the gas, 1×1 k-points and 510 eV", "whole_molecule": {"held_by": "no bond or hydrogen bond, going by distances", "shortest_distances_Å": {"its C to the face's H": 2.36}, "bader_charge_of_the_bound_molecule_e": 0.0, "binding_energy_eV": {"r²SCAN+rVV10": -0.89, "rev-vdW-DF2": -0.75, "optB88-vdW": -1.0, "HSE06-D3(BJ)": -1.01, "ωB97M-V": -0.97, "spread": "0.26 eV (29%)"}, "vibrations": "calculated", "desorption": {"log10_prefactor_per_second_at_250_C": 17.9, "log10_rate_constant_per_second": {"r²SCAN+rVV10": [8.5, 10.3, 11.5], "rev-vdW-DF2": [10.2, 11.7, 12.7], "optB88-vdW": [7.2, 9.3, 10.6], "HSE06-D3(BJ)": [7.2, 9.2, 10.6], "ωB97M-V": [7.6, 9.6, 10.9], "spread": [3.0, 2.5, 2.1]}}}, "fastest_reaction_by_r²SCAN+rVV10_at_250_C": {"equation": "N–H* + Hf(MeCp)₂Me₂ → N–Hf(MeCp)₂Me* + CH₄", "sort": "exchange of its Me with the face's N–H", "lengths_at_its_top_Å": {"N–H, parting": 1.32, "Hf–C, parting": 2.58, "H–C, forming": 1.35, "Hf–N, forming": 2.34}, "reaction_energy_with_the_by_product_in_the_gas_eV": {"r²SCAN+rVV10": -2.01, "rev-vdW-DF2": -1.93, "optB88-vdW": -2.21, "HSE06-D3(BJ)": -2.21, "ωB97M-V": -2.13, "spread": "0.28 eV (14%)"}, "desorption_barrier_of_the_by_product_eV": {"r²SCAN+rVV10": 0.21, "rev-vdW-DF2": 0.18, "optB88-vdW": 0.24, "HSE06-D3(BJ)": 0.22, "ωB97M-V": 0.22, "spread": "0.06 eV (29%)"}, "vibrations": "calculated", "log10_prefactor_per_second_at_250_C": 10.8}, "log10_rate_of_the_fastest_reaction_per_site_per_second": {"r²SCAN+rVV10": [-5.0, -4.6, -4.4], "rev-vdW-DF2": [-6.4, -5.8, -5.3], "optB88-vdW": [-3.7, -3.6, -3.5], "HSE06-D3(BJ)": [-3.3, -3.3, -3.3], "ωB97M-V": [-5.9, -5.4, -5.1], "spread": [3.1, 2.5, 2.0]}, "other_reactions": [{"equation": "N–H* + Hf(MeCp)₂Me₂ → N–Hf(MeCp)Me₂* + MeCpH", "r²SCAN+rVV10": {"reaction_energy_with_the_by_product_in_the_gas_eV": 0.38}}]}}, "comparison": {"about": "These are calculated steps on ideal slabs, and no forecast of whether or where a film grows, even where the methods agree. A rule that we built on such steps called 22 of 50 published cases of selective deposition rightly (44%), where always saying “no selectivity” gets 25. What follows comes from the same states as the rates above. The precursor's uptake is how often an empty site gains it for at least a second. Where the bound molecule stays that long, every collision is assumed to count, less any that a calculated saddle before that state turns back. Otherwise it's the collisions times the chance of its likeliest reaction that leaves its central atom there. It has a range where a product can fall back or carry that atom off, or where the whole molecule, if it ignored its neighbours, would fill most sites but leaves within a second, as the further step that uses that state up takes a second or no time. Where r²SCAN+rVV10 has a by-product leave within that second, its calculated exit is the further step, and gives no range.", "log10_of_the_precursor's_uptake_on_W(110)_over_that_on_Si₃N₄": {"r²SCAN+rVV10": [9.1, 8.7, 8.4], "rev-vdW-DF2": [10.5, 9.8, 9.4], "optB88-vdW": [7.8, 7.7, 7.6], "spread": [2.7, 2.1, 1.8]}, "at_250_C": "By r²SCAN+rVV10, on W(110) the precursor binds by 2.8 eV and stays, and is assumed to be taken up at every collision, which is an upper limit, as any barrier on its way in is left out. On W(110) its bound state already has a bond far longer than in the gas, and so is partly reacted. On Si₃N₄ the precursor is taken up by reacting (N–H* + Hf(MeCp)₂Me₂ → N–Hf(MeCp)₂Me* + CH₄), at about 10^-5 s⁻¹. Its calculated uptake is at least tenfold faster on W(110) by all 3 methods."}, "run_times": {"about": "Measured hours of all the calculations that this pair draws on, most of which other records share. A card is a GPU.", "programs": ["dft", "dft", "PET-MAD-S 1.6.0", "dft-python", "simple-dftd3 1.7"], "r²SCAN+rVV10": {"core_hours": 984.47, "card_hours": 1.35}, "rev-vdW-DF2": {"core_hours": 31.52}, "optB88-vdW": {"core_hours": 31.29}, "HSE06-D3(BJ)": {"core_hours": 48.5}, "ωB97M-V": {"core_hours": 193.64, "card_hours": 0.01}, "searches, and other runs": {"core_hours": 237.86, "card_hours": 0.1}}}